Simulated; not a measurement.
{"formula": "K2Ag2SnTe4", "space_group": "Fmm2", "property": "Mössbauer parameters", "of": {"nucleus": "119Sn"}, "method": {"name": "r²SCAN+rVV10", "program": "dft", "known_error": "In our tests its isomer shifts missed 27 measured ones by 0.12 mm/s on average, and its splittings were typically a quarter off, and too large for tin(II)."}, "notes": ["The parameters are for atoms at rest. Velocities are for the γ ray of 23.87 keV. The splitting has the sign of eQVzz, for the excited level's tabulated quadrupole moment Q of −132 mb (Stone, IAEA, INDC(NDS)-0833, 2021).", "The isomer shift is against CaSnO₃ or SnO₂, from the density at the nucleus by a straight line that is fitted to the measured shifts of 27 sites. How well it ranks similar crystals hasn't been tested.", "Spin–orbit coupling is left out, which can move the gradients at and beside Sn and Te. In our tests it moved some heavy elements' by next to nothing, and Bi's in Bi₂Se₃ by over half.", "The remaining notes are on the crystal's structure and ground state.", "r²SCAN+rVV10 puts Cu's and Ag's filled d levels too high, so such a compound's gap is typically 0.6 to 1.1 eV too narrow, and can close."], "values": {"sites": {"Sn": {"isomer_shift_mm_per_s": 1.89, "quadrupole_splitting_mm_per_s": -0.07, "Vzz_1e21_V_per_m2": 0.75, "asymmetry": 0.72, "Vzz_axis": "along b"}}}, "structure": {"cell": {"a": 12.072, "b": 12.431, "c": 7.58}, "sites": [["K", "8b", 0.25, 0.25, 0], ["Ag", "8c", 0, 0.1133, 0.0958], ["Sn", "4a", 0, 0, 0.5197], ["Te", "8c", 0, 0.1761, 0.7451], ["Te", "8d", 0.1772, 0, 0.2828]], "relaxed_in": "r²SCAN+rVV10", "starting_structure": "a calculated one, made by putting other elements into a structure from the Materials Project or the Crystallography Open Database and relaxing it with the learned potential PET-OMat"}, "ground_state": {"method": "r²SCAN+rVV10", "program": "dft", "energy_above_hull_meV_per_atom": 1, "magnetic_order": "none"}, "notes_on_the_results": {"notes": ["By Löwdin's projections, Sn's valence shell holds 1.39 s and 2.29 p electrons, of which the p orbital along the axis of Vzz holds 0.77 electrons, and the two across it 0.76 each on average. These counts move charge from anions to cations, so they compare only between sites with like neighbours, and to about 0.03 electron. In our tests an imbalance of under 0.2 electron followed the gradient poorly. In a few test crystals an s electron was worth about +3.6 mm/s of shift, and a p electron −0.4."]}, "run_times": {"this_property": ["r²SCAN+rVV10 single point with electric field gradients (9 atoms, 120 k-points): 33 s on 4 vCPUs (Intel Xeon).", "r²SCAN+rVV10 single point (9 atoms, 120 k-points): 42 s on 4 vCPUs (Intel Xeon).", "Together these used 5.0 vCPU-minutes."]}}